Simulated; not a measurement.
{"formula": "K2U3WO12", "space_group": "P-1", "property": "refractive index and optical absorption", "method": {"name": "r²SCAN+U by independent particles, moved to HSE06's gap, without excitons, local fields, phonons or spin–orbit coupling", "program": "dft", "known_error": "We have no test on magnets, and in our tests on 54 other crystals with direct gaps over 1.2 eV, it missed the refractive index measured below the gap by 3% on average."}, "notes": ["In a magnet one shift for all transitions is crude, and those within an ion's own shell, which colour many such crystals, are missing. With uranium, spin–orbit coupling could lower the edge by anything from almost nothing to about 1.2 eV, and no value from this spectrum is corrected for that. If p, d or f levels of uranium and W form a band edge, spin–orbit coupling mixes them, which can brighten a weak or forbidden transition, though not one that parity forbids, and can shrink the spread between polarisations. r²SCAN+U misplaces the f levels of uranium, so the transitions from or to them are unreliable.", "Spin–orbit coupling, which is left out, splits a partly filled f shell, and may change the gap and this spectrum markedly.", "The onsets share the error of HSE06's gap. We have no test on such magnets, and in our tests on four magnetic dioxides of actinides HSE06 missed the measured gap by 0.3 eV on average.", "Coordinates of k are in the reciprocal axes of the conventional cell.", "The remaining notes are on the crystal's structure and ground state.", "The ground state's moments on uranium are the spins alone, without the orbital moments that spin–orbit coupling brings. The real moments on uranium, and their order, may be quite different, or they may vanish.", "In our tests on UO₂, CeO₂ and CeF₃, the gap in r²SCAN+U was about 1 to 3 eV too narrow (against the measured gaps in Chen and Kaltsoyannis, J. Phys. Chem. C 126, 11426, 2022; Lukens et al., Chemical Science, 2023; and Itoh et al., Journal of Luminescence, 2009).", "With spin–orbit coupling a gap in r²SCAN+U is usually too narrow, so it needn't be nearer the real one than the gap without.", "r²SCAN+U can choose the wrong magnetic order, or give one to a crystal that really has none.", "With a U, an order of the d orbitals can distort a crystal far more than it really does."], "caution": "Some of these results are doubtful; see the notes after them.", "values": {"refractive_index_at_long_wavelengths": 1.94, "electronic_permittivity": 3.78, "refractive_index_at_589_nm": 2.0, "refractive_index_at_589_nm_by_polarisation": {"at 31° from c": 1.99, "at 59° from c": 2.01, "at 54° from b": 2.01}, "birefringence_at_long_wavelengths": 0.025, "birefringence_at_589_nm": 0.021, "abbe_number": 21, "onset_of_direct_absorption_at_1_per_μm_eV": 2.88, "onset_above_band_gap_eV": 0.02, "onset_of_direct_absorption_at_10_per_μm_eV": 4.5, "direct_absorption_at_589_nm_per_μm": 0, "efficiency_of_an_ideal_solar_cell_0.5_μm_thick_by_direct_absorption_percent": 0.9}, "structure": {"cell": {"a": 7.705, "b": 7.716, "c": 7.73, "alpha": 61.49, "beta": 62.03, "gamma": 61.12}, "sites": [["K", "2i", 0.1853, 0.4663, 0.6899], ["U", "1a", 0, 0, 0], ["U", "1e", 0.5, 0.5, 0], ["U", "1f", 0.5, 0, 0.5], ["W", "1d", 0.5, 0, 0], ["O", "2i", 0.176, 0.6791, 0.0636], ["O", "2i", 0.1961, 0.0765, 0.6731], ["O", "2i", 0.2111, 0.0641, 0.0499], ["O", "2i", 0.4426, 0.2907, 0.9401], ["O", "2i", 0.4453, 0.3138, 0.3263], ["O", "2i", 0.4487, 0.9411, 0.286]], "relaxed_in": "r²SCAN+U (U = 1 eV on uranium and 3 eV on W)", "starting_structure": "a calculated one from the Alexandria database"}, "ground_state": {"method": "r²SCAN+U", "program": "dft", "energy_above_hull_meV_per_atom": 77, "magnetic_order": "ferrimagnetic"}, "notes_on_the_results": {"notes": ["Every transition is moved up by 1.33 eV, which makes the least direct gap 2.87 eV, as in HSE06. That is also its band gap, to within 0.02 eV.", "The transition across r²SCAN+U's least direct gap, at the zone-boundary point k = (0.5, 0.5, 0), is forbidden or nearly so: its Kane energy 2|p|²/m is under 0.01 eV. The first transition at that point whose mean Kane energy is 1 eV or more lies 2.39 eV higher.", "Some polarisation reaches 1 per μm at 2.87 eV, but from 2.94 to 4.05 eV none does, and only at 4.27 eV do they all. The first polarisation lies at 57° from c and the last at 55° from b, 81° apart. In between, the strongest absorption falls back to 0.00 per μm, at 3.00 eV.", "Up to 10 eV, the mean ε₂, smoothed by 0.1 eV, has a peak of 4.7 at 5.9 eV.", "Sunlight (AM1.5G) offers 2.7 mA/cm² above the band gap of 2.86 eV, of which a film 500 nm thick on a mirror, with no reflection at its front, absorbs 0.4. With only the radiative loss of a perfect absorber with that gap, a film's efficiency would be 0.9%.", "A weaker band lies below the main absorption, and the onset at 1 per μm may be either's.", "The remaining notes are on the crystal's structure and ground state.", "The crystal's relaxation moved far from the starting structure.", "The crystal's relaxation began in space group R-3m with 18 atoms in the primitive cell, and didn't keep that symmetry.", "Its opposed U moments are equal, as in an antiferromagnet, and it counts as ferrimagnetic only because no symmetry relates their sites."]}, "run_times": {"this_property": ["HSE06 single point with band energies, 2 runs (18 atoms, 3×3×3 k-mesh, bands at 9 k-points, spin-polarised): 7.6 to 8.5 min each on 16 vCPUs (Intel Xeon).", "PBEsol+U single point, 2 runs (18 atoms, 12 k-points, spin-polarised): 29 s each on 4 vCPUs (Intel Xeon).", "PBEsol+U search for the lowest filling of the orbitals (18 atoms, 12 k-points, spin-polarised, light settings): 2.4 min on 4 vCPUs (Intel Xeon).", "r²SCAN+U single point with independent-particle optics, 2 runs (18 atoms, 144 k-points, spin-polarised): 1.8 min (1 k-point for the optics, 70 empty bands) and 19 min (107 empty bands, k·p interpolation between the k-points) on 16 vCPUs.", "Together these used 10 vCPU-hours."]}}